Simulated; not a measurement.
{"material": "amorphous SiO₂/largely crystalline HfO₂ with an oxide layer of 50% Al and 50% Na", "family": "dipole layers between amorphous silica and largely crystalline hafnia", "design": {"dopant": "Na", "codopant": "Al", "share": 50}, "added_cations_1e14_per_cm2": {"Al": 3.63, "Na": 3.63}, "method": "Learned potentials made this structure. NEP89 quenched the two films, and PET-MAD relaxed them, and then, with every mass set to 25 u, melted the middle of the stack at 5000 K, held it at 3200 K for 4.5 ps, cooled it to 1400 K in 9 ps and then to 100 K, and relaxed it. r²SCAN at 500 eV (PAW, Γ point, dipole correction) then relaxed it for up to 12 steps, towards 0.12 eV/Å. Atoms tagged 0 stayed where the potentials put them, and those tagged 2 moved as one body. The undoped stacks' and crystalline oxides' values were calculated beforehand in the DFT code, with the same PAW files. A threshold shift is the vacuum step of a blank, which is the same stack with a layer of HfO₂, less this stack's.", "check_against_measurements": "This method missed its check: for six elements, differences between mean shifts were 0.32 V off, where 0.25 was allowed and predicting no change gives 0.44. That supports a large change's direction, and not its size. The other quantities are unchecked. Measured with Al alone, in other stacks: +40 mV for each 10¹⁴/cm² (Suarez-Segovia et al., IEEE Electron Device Letters), and +0.12 V for 0.56 nm of its oxide (Zheng et al., IEEE Transactions on Electron Devices, 2022). No measured shift was compared for Na.", "limits": "There is no silicon channel, gate metal or fixed charge, and the layer was put at the interface by hand. The potentials have no explicit long-range electrostatics. PET-MAD's energies favour large dipoles more than r²SCAN's do, so it probably exaggerates differences between layers. The slab's free faces can set its gap. The melt's height is fixed by an assumed volume for each oxide, which the added thickness mostly repeats.", "note": "This is one small glass. Its step scatters from glass to glass by 0.6 to 1.2 V, depending on the layer, so only the mean of many is a prediction. A state's shares are as the DFT code divides it among the atoms, and another division would give other shares.", "zero_of_the_shifts": "The blank only adds HfO₂ to HfO₂, which should shift nothing, yet its vacuum step lies 0.26 ± 0.05 V from that of the stack with no layer, for an unknown cause. So the zero of these shifts is unsure by about that much, and those from the blank were mostly more negative than the measured ones.", "threshold_shift_of_all_cells_V": {"mean": -0.811, "standard_error": 0.077, "cells": 125, "mean_from_the_stack_with_no_layer": -0.545}, "r2SCAN": {"vacuum_step_hafnia_less_silica_eV": -1.545, "slab_gap_eV": 4.015, "highest_filled_state_shares": {"O": 0.94, "Si": 0.0, "Hf": 0.03, "Na": 0.01, "Al": 0.02}, "lowest_empty_state_shares": {"O": 0.39, "Si": 0.0, "Hf": 0.61, "Na": 0.0, "Al": 0.0}, "threshold_shift_V": -0.132, "largest_force_left_eV_per_angstrom": 0.1, "dopants": {"Al": {"effective_coordination_number": 4.13, "oxygen_bond_angstrom": 1.777, "share_of_its_oxygens_on_Si": 0.38, "share_of_its_oxygens_on_Hf": 0.46}, "Na": {"effective_coordination_number": 4.33, "oxygen_bond_angstrom": 2.403, "share_of_its_oxygens_on_Si": 0.39, "share_of_its_oxygens_on_Hf": 0.61}}, "Si_O_Si_bridges": 44, "oxygens_on_one_Si": 8, "O_O_bonds": 0}, "structure_from_the_learned_potentials": {"cell_angstrom": [10.5, 10.5, 28.0], "elements": "O O O O Si O O Si Si Si O O Si O O O O Si Si O O O O O Si Si O Si O O O O O Si Si Si O Si Si Si Si O O O O O O Si O O O O O O O O O O Si Si Si O O Si O O Si O O O Si O O O Hf O O Hf O O O Hf O O Hf O Hf Hf O O O O Hf Hf Hf O O O Hf Hf O O O O O O O Hf Hf Hf Hf O O Hf Hf O O O O Hf O O Hf Hf O Hf O Hf O O O Hf O O O O O O Hf O O O O O O Na Na Al O Al Al O O Al O Na O O O Na", "tags": "0100101111100111011011101001101010000000011100100110101000010000011011102121121212222122211211122112222222111111122211111211211212121212222212111111111111111111", "positions_angstrom": [[6.782, 2.084, 7.316], [9.687, 8.318, 10.515], [2.41, 1.189, 8.114], [6.141, 0.869, 5.077], [1.512, 5.172, 12.162], [6.708, 7.78, 6.345], [7.589, 3.167, 13.049], [10.258, 1.994, 10.729], [10.191, 4.914, 9.614], [6.743, 8.725, 11.722], [1.18, 3.846, 13.039], [4.824, 8.987, 5.197], [7.979, 6.825, 6.763], [5.414, 1.545, 12.184], [4.786, 5.848, 10.012], [0.922, 5.268, 10.634], [10.348, 5.186, 7.998], [2.313, 0.545, 9.585], [8.569, 7.384, 9.742], [9.706, 1.882, 7.719], [1.236, 1.416, 10.401], [8.031, 9.682, 12.009], [8.92, 5.824, 10.035], [5.014, 4.557, 7.513], [5.166, 0.641, 10.867], [10.426, 5.354, 6.383], [1.465, 5.712, 5.931], [0.315, 2.561, 13.587], [2.047, 9.454, 9.227], [2.702, 5.34, 8.209], [9.928, 3.365, 9.942], [10.083, 3.88, 5.826], [4.034, 1.857, 17.1], [9.359, 0.531, 8.553], [7.016, 2.098, 5.703], [4.957, 0.007, 5.805], [5.346, 5.989, 5.255], [6.513, 0.741, 8.173], [1.21, 9.049, 7.837], [5.143, 7.518, 5.865], [9.977, 2.309, 6.172], [7.159, 7.709, 10.494], [0.21, 9.724, 12.696], [9.718, 5.9, 15.121], [9.336, 6.486, 5.887], [7.905, 10.429, 8.192], [3.603, 0.632, 10.519], [2.366, 6.455, 7.082], [0.948, 1.643, 5.837], [5.498, 9.607, 11.178], [6.04, 1.192, 9.637], [7.331, 5.355, 6.952], [9.201, 7.636, 13.072], [8.602, 1.874, 5.363], [3.922, 3.663, 9.92], [1.222, 7.476, 7.627], [6.362, 3.542, 5.303], [3.753, 7.246, 6.728], [2.174, 0.802, 6.517], [6.018, 2.836, 12.969], [5.979, 4.816, 6.233], [10.334, 9.829, 8.112], [5.356, 10.391, 7.402], [4.13, 4.898, 8.83], [1.809, 9.721, 6.489], [1.184, 6.484, 12.994], [4.346, 4.701, 11.151], [3.577, 0.885, 5.697], [9.281, 0.875, 10.105], [5.389, 4.147, 12.224], [9.473, 8.896, 12.083], [8.545, 7.534, 8.083], [7.604, 5.65, 21.097], [9.313, 6.936, 19.327], [2.352, 6.769, 21.394], [2.399, 6.892, 19.336], [9.97, 2.104, 12.281], [9.354, 1.517, 21.395], [2.155, 4.007, 18.372], [7.602, 8.176, 20.905], [7.368, 4.905, 18.426], [4.102, 4.185, 22.494], [4.094, 2.928, 20.91], [5.853, 8.141, 22.857], [2.352, 1.52, 21.395], [0.912, 8.378, 14.884], [5.854, 6.767, 21.389], [4.102, 9.434, 22.492], [2.355, 5.335, 22.923], [1.252, 1.344, 14.061], [7.316, 10.084, 17.934], [0.599, 8.175, 20.907], [7.804, 8.29, 18.74], [2.529, 0.455, 17.612], [3.984, 3.172, 18.671], [5.856, 5.333, 22.917], [0.601, 2.926, 20.912], [2.046, 9.363, 18.696], [5.786, 0.592, 17.014], [5.854, 1.518, 21.393], [9.353, 2.89, 22.865], [2.35, 8.142, 22.863], [5.853, 0.082, 22.92], [2.354, 0.084, 22.921], [4.102, 0.403, 21.101], [7.602, 2.925, 20.909], [7.422, 4.789, 15.853], [9.273, 5.703, 16.997], [7.705, 3.048, 18.76], [0.63, 2.866, 18.783], [3.856, 8.173, 18.652], [2.24, 10.246, 15.793], [4.456, 10.033, 18.107], [0.602, 9.431, 22.492], [7.603, 9.43, 22.49], [9.354, 0.08, 22.922], [5.754, 2.561, 14.564], [3.269, 7.714, 16.827], [5.812, 7.358, 18.856], [9.253, 0.443, 17.301], [0.64, 1.332, 17.47], [7.604, 0.401, 21.103], [6.124, 5.941, 17.066], [7.81, 3.063, 15.042], [9.352, 8.139, 22.86], [0.632, 7.873, 18.79], [9.676, 9.289, 18.355], [7.604, 4.184, 22.49], [5.887, 2.126, 19.079], [9.352, 5.333, 22.919], [2.442, 1.69, 19.317], [0.604, 4.182, 22.496], [4.648, 4.743, 17.677], [5.852, 2.893, 22.861], [9.64, 10.468, 15.505], [0.604, 0.399, 21.102], [0.605, 5.648, 21.103], [2.352, 2.892, 22.867], [9.355, 6.767, 21.39], [4.094, 8.178, 20.907], [9.256, 1.717, 19.26], [4.102, 5.652, 21.102], [9.761, 2.944, 14.764], [0.503, 6.598, 17.327], [6.25, 8.03, 13.075], [7.526, 6.32, 13.936], [2.504, 5.607, 16.945], [10.488, 7.075, 14.111], [7.885, 7.207, 17.11], [2.592, 8.54, 15.422], [5.343, 8.448, 14.537], [3.12, 5.256, 12.0], [3.663, 8.583, 14.078], [0.56, 10.201, 14.46], [5.659, 7.032, 15.536], [3.648, 1.073, 14.343], [7.618, 1.932, 16.872], [9.656, 3.877, 17.883], [5.651, 10.013, 15.437], [2.46, 8.294, 12.148]]}, "structure_after_r2SCAN": {"cell_angstrom": [10.5, 10.5, 28.0], "elements": "O O O O Si O O Si Si Si O O Si O O O O Si Si O O O O O Si Si O Si O O O O O Si Si Si O Si Si Si Si O O O O O O Si O O O O O O O O O O Si Si Si O O Si O O Si O O O Si O O O Hf O O Hf O O O Hf O O Hf O Hf Hf O O O O Hf Hf Hf O O O Hf Hf O O O O O O O Hf Hf Hf Hf O O Hf Hf O O O O Hf O O Hf Hf O Hf O Hf O O O Hf O O O O O O Hf O O O O O O Na Na Al O Al Al O O Al O Na O O O Na", "tags": "0100101111100111011011101001101010000000011100100110101000010000011011102121121212222122211211122112222222111111122211111211211212121212222212111111111111111111", "positions_angstrom": [[6.782, 2.084, 7.316], [9.692, 8.375, 10.435], [2.41, 1.189, 8.114], [6.141, 0.869, 5.077], [1.551, 5.211, 12.071], [6.708, 7.78, 6.345], [7.598, 3.143, 12.907], [10.238, 2.015, 10.7], [10.202, 4.916, 9.598], [6.737, 8.736, 11.611], [1.237, 3.887, 12.943], [4.824, 8.987, 5.197], [7.979, 6.825, 6.763], [5.384, 1.482, 12.167], [4.834, 5.828, 9.998], [0.996, 5.239, 10.536], [10.348, 5.186, 7.998], [2.288, 0.554, 9.581], [8.595, 7.393, 9.717], [9.706, 1.882, 7.719], [1.218, 1.451, 10.366], [7.996, 9.73, 11.899], [8.97, 5.853, 10.062], [5.014, 4.557, 7.513], [5.139, 0.626, 10.819], [10.426, 5.354, 6.383], [1.465, 5.712, 5.931], [0.384, 2.607, 13.497], [2.038, 9.455, 9.235], [2.702, 5.34, 8.209], [9.885, 3.381, 9.925], [10.083, 3.88, 5.826], [4.029, 1.899, 16.828], [9.359, 0.531, 8.553], [7.016, 2.098, 5.703], [4.957, 0.007, 5.805], [5.346, 5.989, 5.255], [6.513, 0.741, 8.173], [1.21, 9.049, 7.837], [5.143, 7.518, 5.865], [9.977, 2.309, 6.172], [7.17, 7.708, 10.419], [0.215, 9.798, 12.535], [9.689, 5.901, 14.919], [9.336, 6.486, 5.887], [7.905, 10.429, 8.192], [3.568, 0.634, 10.527], [2.366, 6.455, 7.082], [0.948, 1.643, 5.837], [5.479, 9.583, 11.044], [6.014, 1.227, 9.617], [7.331, 5.355, 6.952], [9.175, 7.715, 12.959], [8.602, 1.874, 5.363], [3.896, 3.671, 9.923], [1.222, 7.476, 7.627], [6.362, 3.542, 5.303], [3.753, 7.246, 6.728], [2.174, 0.802, 6.517], [6.036, 2.767, 12.922], [5.979, 4.816, 6.233], [10.334, 9.829, 8.112], [5.356, 10.391, 7.402], [4.13, 4.898, 8.83], [1.809, 9.721, 6.489], [1.146, 6.54, 12.827], [4.363, 4.701, 11.143], [3.577, 0.885, 5.697], [9.269, 0.88, 10.101], [5.349, 4.082, 12.234], [9.454, 8.973, 11.979], [8.545, 7.534, 8.083], [7.613, 5.71, 20.818], [9.329, 6.976, 19.042], [2.361, 6.829, 21.115], [2.411, 6.941, 19.069], [9.968, 2.15, 12.248], [9.363, 1.578, 21.116], [2.157, 4.035, 18.088], [7.611, 8.236, 20.626], [7.406, 4.956, 18.202], [4.111, 4.245, 22.215], [4.103, 2.989, 20.632], [5.862, 8.202, 22.578], [2.361, 1.58, 21.116], [0.875, 8.409, 14.71], [5.864, 6.828, 21.11], [4.111, 9.494, 22.213], [2.364, 5.395, 22.645], [1.332, 1.381, 13.896], [7.308, 10.119, 17.64], [0.608, 8.236, 20.629], [7.806, 8.341, 18.458], [2.548, 0.49, 17.346], [3.989, 3.194, 18.405], [5.865, 5.394, 22.638], [0.61, 2.986, 20.634], [2.069, 9.412, 18.445], [5.79, 0.659, 16.704], [5.863, 1.578, 21.115], [9.362, 2.95, 22.586], [2.359, 8.202, 22.584], [5.862, 0.142, 22.641], [2.363, 0.144, 22.642], [4.111, 0.463, 20.822], [7.611, 2.986, 20.63], [7.41, 4.808, 15.643], [9.282, 5.752, 16.811], [7.713, 3.09, 18.509], [0.647, 2.896, 18.505], [3.873, 8.226, 18.384], [2.236, 10.249, 15.549], [4.474, 10.076, 17.814], [0.612, 9.491, 22.213], [7.612, 9.49, 22.211], [9.363, 0.141, 22.643], [5.85, 2.458, 14.518], [3.258, 7.741, 16.584], [5.824, 7.384, 18.619], [9.257, 0.486, 17.063], [0.653, 1.362, 17.212], [7.613, 0.461, 20.824], [6.129, 5.962, 16.847], [7.909, 3.1, 14.877], [9.361, 8.199, 22.581], [0.654, 7.921, 18.514], [9.681, 9.32, 18.072], [7.614, 4.244, 22.211], [5.892, 2.158, 18.816], [9.361, 5.393, 22.64], [2.451, 1.729, 19.047], [0.613, 4.242, 22.218], [4.66, 4.772, 17.456], [5.861, 2.953, 22.583], [9.644, 10.537, 15.265], [0.613, 0.459, 20.823], [0.614, 5.708, 20.824], [2.361, 2.953, 22.588], [9.364, 6.827, 21.111], [4.103, 8.238, 20.628], [9.265, 1.75, 18.999], [4.111, 5.712, 20.823], [9.866, 3.004, 14.692], [0.531, 6.628, 17.073], [6.246, 8.012, 12.937], [7.519, 6.34, 13.755], [2.531, 5.628, 16.665], [10.46, 7.106, 13.959], [7.88, 7.251, 16.844], [2.567, 8.54, 15.187], [5.289, 8.434, 14.343], [3.162, 5.334, 11.973], [3.624, 8.587, 13.831], [0.596, 10.247, 14.283], [5.598, 7.025, 15.335], [3.686, 0.962, 14.056], [7.649, 1.965, 16.649], [9.652, 3.904, 17.642], [5.6, 10.009, 15.19], [2.41, 8.335, 11.905]]}, "run_times": ["melt and quench of 2 cells with the learned potential PET-MAD, 64 runs (160 atoms): 2,497 to 6,176 s each on 4 vCPUs (AMD EPYC, Intel Xeon).", "r²SCAN relaxation, 125 runs (160 atoms): 102 to 936 s each on 16 vCPUs (AMD EPYC, Intel Xeon).", "HSE06 single point, 4 runs (160 atoms): 386 to 855 s each on 16 vCPUs (AMD EPYC, Intel Xeon)."]}